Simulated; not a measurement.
{"formula": "Mn2RhAu6", "space_group": "C2/m", "property": "magnetic ground state among collinear orders", "method": {"name": "r²SCAN", "program": "dft", "known_error": "On metals of V to Ni other than oxides and halides in our tests, it told rightly whether a magnet has a net moment or is an antiferromagnet in 82 of 96, made strong magnets' net moments 14% too large on average, and gave moments to 13 of 22 that have no magnetic order. Its competing phases and elements may have used any of our builds. Put on one zero, their energies agreed within 0.13 meV per atom in nine of ten, but about one magnetic run in fifty ended in another state."}, "notes": ["The moments are spins alone, and a site's is that within a sphere whose radius is about 0.4 of its atom's shortest bond.", "A label such as Au2 counts that element's sites, in the structure's order.", "The values with spin–orbit coupling rest on a further run, with no atom moved and the spins started along c. All the others leave it out.", "Plain r²SCAN's moments in the antiferromagnetic metals that we tested were about right where the measured ones are large, but 1 to 2 μB too high where those are about 2 μB or less. Plain r²SCAN also gives moments, small or large, to many metals that have no magnetic order."], "caution": "Some of these results are doubtful; see the notes after them.", "structure": {"cell": {"a": 12.483, "b": 3.905, "c": 6.446, "beta": 108.5}, "sites": [["Mn", "4i", 0.4467, 0, 0.6869], ["Rh", "2a", 0, 0, 0], ["Au", "4i", 0.1038, 0, 0.6631], ["Au", "4i", 0.216, 0, 0.3352], ["Au", "4i", 0.3367, 0, -0.0002]], "relaxed_in": "r²SCAN", "starting_structure": "a calculated one from the Alexandria database"}, "values": {"magnetic_order": "antiferromagnetic", "kind_of_order_is_decided_in_this_method": true, "net_moment_μB_per_formula_unit": 0.0, "site_moments_μB": {"Mn": [4.21, -4.21], "Rh": [0.25, -0.25], "Au2": [0.05, -0.05], "Au3": [0.04, -0.04]}, "with_spin_orbit": {"sizes_of_spin_moments_μB": {"Mn": 4.2, "Rh": 0.24}}, "without_it_on_the_same_k_points": {"sizes_of_spin_moments_μB": {"Mn": 4.21, "Rh": 0.25}}, "list_of_orders": [{"order": "the ground state's order (spins opposed in all of the Mn–Mn pairs at 3.13 Å, none at 3.79 Å, none at 3.94 Å, all at 5.04 Å and none at 5.08 Å)", "energy_meV_per_magnetic_atom": -28}, {"order": "parallel spins", "energy_meV_per_magnetic_atom": 0}, {"order": "spins opposed in all of the Mn–Mn pairs at 3.13 Å, all at 3.79 Å, none at 3.94 Å, all at 5.04 Å and none at 5.08 Å", "energy_meV_per_magnetic_atom": 0.9}, {"order": "spins opposed in all of the Mn–Mn pairs at 3.13 Å, none at 3.79 Å, none at 3.94 Å, all at 5.04 Å and all at 5.08 Å", "energy_meV_per_magnetic_atom": 4.1}]}, "ground_state": {"method": "r²SCAN", "program": "dft", "energy_above_hull_meV_per_atom": 12}, "notes_on_the_results": {"notes": ["By their coarse meshes of k-points, the list's energies can be several meV off.", "Spins are opposed in all of the Mn–Mn pairs at 3.10 Å and in none at 3.83 Å.", "This is the lowest state found from 13 collinear starts. The list's distances and energies, per Mn, are from rougher runs with fewer k-points, on the structure relaxed from parallel spins. With the two compared states relaxed and with the full k-points, this state lies 30 meV per Mn below parallel spins. The list leaves out further states, from +9.9 up."]}}